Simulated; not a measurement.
{"formula": "Tl6AtBr5", "space_group": "C2/m", "property": "relaxed structure and formation energy", "method": {"name": "r²SCAN+rVV10", "program": "our DFT code", "known_error": "On compounds with a large volume per atom in our tests, it missed measured formation enthalpies by 0.06 eV per atom and volumes by 1.7% on average."}, "notes": ["A learned potential took the relaxation's first steps, and DFT finished it. No distortion of lower symmetry was looked for, except any that an order of spins or orbitals brings, so the crystal may be unstable against one.", "The values with spin–orbit coupling rest on a further run, with no atom moved. All the others leave it out. In our tests on six compounds, our DFT code and VASP differed by 0.01 eV per atom on average in the coupling's effect on the formation energy.", "The hull is built from a list of measured and predicted phases of these elements, in the same method. Most of those were relaxed by a learned potential and then loosely by DFT, which in a few left the potential's cell as it was.", "A label such as Tl1 counts that element's sites, in the structure's order.", "Our list of phases has no other structure of this formula, so none was compared.", "Nearly all the compounds of At from which the hull is built are copies of like elements' compounds, so a missing competing phase is likelier than usual.", "Spin–orbit coupling, left out unless a result names it, is strong in At. In our r²SCAN tests it raised four astatides' formation energies by 0.2 eV per At atom, lowered KAtF₄'s by as much, and narrowed the astatides' gaps by up to 0.9 eV.", "Astatine has no stable isotope, so this crystal is radioactive.", "Without spin–orbit coupling, the gap in r²SCAN+rVV10 of a halide of Tl or Pb is typically about 10% too narrow.", "With spin–orbit coupling a gap in r²SCAN+rVV10 is usually too narrow, so it needn't be nearer the real one than the gap without."], "values": {"formation_energy_eV_per_atom": -0.857, "energy_above_hull_meV_per_atom": 36, "band_gap_eV": 2.14, "gap_is_direct": true, "least_direct_gap_eV": 2.14, "density_g_per_cm3": 6.85, "volume_Å3_per_atom": 37.1, "magnetic_order": "none", "formation_energy_with_spin_orbit_eV_per_atom": -0.763, "band_gap_with_spin_orbit_eV": 1.72, "least_direct_gap_with_spin_orbit_eV": 1.72, "dimensions_of_bonding": 3, "is_polar": false, "nearest_neighbours_Å": {"Tl–Br": 3.22, "Tl–At": 3.46}, "neighbours": {"Tl1": "5 Br (1 at 3.22, 2 at 3.28 and 2 at 3.35 Å) and 1 At at 3.46 Å [TlBr₅At octahedron, angles 85 to 96°]", "Tl2": "5 Br at 3.27 to 3.36 Å and 1 At at 3.50 Å [TlBr₅At octahedron, angles 85 to 97°]", "At": "6 Tl (2 at 3.46 and 4 at 3.50 Å)", "Br1": "6 Tl (2 at 3.22 and 4 at 3.33 Å)", "Br2": "6 Tl (2 at 3.27, 2 at 3.34 and 2 at 3.35 Å)", "Br3": "6 Tl (2 at 3.28, 2 at 3.31 and 2 at 3.36 Å)"}, "lowest_mixture_of_other_formulas": [{"formula": "TlBr", "space_group": "Pm-3m", "share_of_atoms": 0.833, "formation_energy_eV_per_atom": -0.954, "structure_is_from": "the Materials Project"}, {"formula": "TlAt", "space_group": "Cmcm", "share_of_atoms": 0.167, "formation_energy_eV_per_atom": -0.584, "structure_is_by_analogy": true}], "energy_above_that_mixture_meV_per_atom": 36}, "structure": {"cell": {"a": 8.089, "b": 14.335, "c": 8.188, "beta": 110.3}, "sites": [["Tl", "4i", 0.2696, 0, 0.7511], ["Tl", "8j", 0.2367, 0.3258, 0.7376], ["At", "2a", 0, 0, 0], ["Br", "2d", 0, 0.5, 0.5], ["Br", "4g", 0, 0.3257, 0], ["Br", "4h", 0, 0.1539, 0.5]], "relaxed_in": "r²SCAN+rVV10", "before_relaxation": {"source": "a guess, made by putting other elements into another crystal's structure, with its cell estimated from like compounds, by learned potentials and a fit to DFT's volumes", "space_group": "C2/m", "cell": {"a": 8.28, "b": 14.367, "c": 8.288, "beta": 109.56}, "sites": [["Tl", "4i", 0.266, 0, 0.745], ["Tl", "8j", 0.2374, 0.3245, 0.7407], ["At", "2a", 0, 0, 0], ["Br", "2d", 0, 0.5, 0.5], ["Br", "4g", 0, 0.3277, 0], ["Br", "4h", 0, 0.1545, 0.5]]}}, "notes_on_the_results": {"notes": ["Through its 5 Br, each Tl shares edges with 8 Tl, and corners with 9 Tl (Tl–Br–Tl 94 to 180°). That count leaves out At.", "The formation energy is relative to hcp Tl, solid At₂ (a calculated form, as the solid has never been made) and solid Br₂.", "The relaxed crystal is itself among the listed phases, one built by analogy with a form of Tl₆IBr₅.", "No moments survive from a start with parallel spins.", "The band gap is direct, at Γ."]}, "run_times": {"relaxation_and_ground_state": ["The learned potential PET-MAD, first guess at the structure, which DFT may not use (12 atoms): 9 s on 4 vCPUs (AMD EPYC).", "Our DFT code, r²SCAN+rVV10 single point, 2 runs (12 atoms): 34 s (20 k-points) and 2.1 min (3×3×3 k-mesh, spin-polarised) on 4 vCPUs (Intel Xeon).", "Our DFT code, r²SCAN+rVV10 relaxation, 2 runs (12 atoms): 41 s (100 k-points, 2 steps) and 2.2 min (3×3×3 k-mesh, 13 steps) on 16 vCPUs (Intel Xeon).", "Our DFT code, r²SCAN+rVV10 single point with band energies, 2 runs (12 atoms, 3×3×3 k-mesh): 18 s (bands at 46 k-points) and 29 s (bands at 75 k-points) on 16 vCPUs (Intel Xeon).", "Our DFT code, r²SCAN+rVV10+SOC single point with band energies, 2 runs (12 atoms, 20 k-points): 78 s (bands at 8 k-points) and 12 min (with a search for the band edges over many further k-points) on 16 vCPUs (Intel Xeon).", "Together these used 4.8 vCPU-hours."]}}